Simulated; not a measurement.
{"material": "GaN/In₀.₂₅Al₀.₇₅N on GaN(0001)", "family": "junctions of wurtzite nitrides and oxides", "design": {"substrate": "GaN", "face": "0001", "first": "GaN", "second": "In0.25Al0.75N"}, "junction": "GaN/In₀.₂₅Al₀.₇₅N on GaN(0001)", "substrate": "GaN", "face": "0001", "method": "VASP 6.6.1, with our DFT code for larger cells. Each layer is strained to the substrate's lattice and relaxed in r²SCAN+rVV10. Its band edges are HSE06's, plus the shift that spin–orbit coupling gives the valence edge in r²SCAN. A superlattice of the two, relaxed in r²SCAN, lines them up. An alloy's conduction edge is the centre of its lowest unfolded valley. For the second layer, our DFT code then relaxed the small cell and several random ones of 256 atoms in r²SCAN+rVV10, under the same strain, and calculated their levels in HSE06. The random cells' mean edges take the place of the small cell's. They are lined up with that cell by the mean potential at their atoms. The two programs' energies are matched at the small cell's highest filled and lowest empty levels, and our DFT code's unfolded weights are scaled to match VASP's in the small cell. The superlattice, the spin–orbit shift and the structures that are shown are the small cell's.", "check_against_measurements": {"summary": "Against ten measured wurtzite junctions, all with GaN or ZnO as one side, changes in the barrier for holes were worse than predicting none. That comes from ScAlN on GaN, which missed a second-hand value (Jin et al., 2020, as quoted by Lonergan et al., 2026) by 0.79 eV. Our DFT code gives the same barrier within 0.01, and the cause is unchecked. Scandium was left out of these rules after that was seen. The other nine missed by 0.07 on average, where their measured barriers average only 0.11 and none is over 0.25, so they miss the bar too. Of four barriers for electrons, two came out at about half the measured value, and one at over twice it. Larger barriers are unchecked, and the gaps weren't scored.", "properties": {"barrier for electrons": {"bar": "missed, with only four measured junctions against the six needed, which were 0.18 eV off on barriers that average 0.33", "least_change_taken_as_resolved": "0.35 eV"}, "barrier for holes": {"bar": "missed, with an error in a change of 0.25 eV, or 0.09 without one junction with scandium, where predicting no change has 0.17 and the bar is half of that", "least_change_taken_as_resolved": "0.35 eV"}}, "failed": {"barrier for holes, counting one junction with scandium, which was then left out of the family": "an error in a change of 0.25 eV, against a bar of 0.09 and 0.17 for predicting no change"}}, "limits": "The atoms are at rest and the interfaces abrupt. Each layer is taken as coherent and uniform, whether or not it could be grown so. This method's gaps are mostly too small, by up to about 0.3 eV in cubic III–V compounds, 0.5 in cubic II–VI ones and 0.9 in ZnO, so it can close a narrow gap that is really open. On this polar face the layers' polarisation gives them fields. The barriers are the steps at the interfaces, without those. In the second layer, the small cell lines indium up in a chain, which tends to lift and split its top valence levels. That is why the edges are from larger cells. The splitting and the structures that are shown, the superlattice's too, have the chain, and aren't the random alloy's. The random cells' standard errors are only from the scatter between them, and their edges aren't known to have converged with their size. In the second layer, the highest level of some random cells is a tail state with little of Γ's weight, and their band itself lies lower. The line-up is the mean over two cuts of the alloy's cell, of which the first is shown. The check against measurements was made without the larger cells, so it doesn't test that step.", "definition": "A barrier is the step in energy that a carrier meets in passing from the first layer into the second, as the mean of the superlattice's two interfaces. For electrons it is the second layer's conduction edge less the first's, and for holes the first layer's valence edge less the second's.", "barriers_eV": {"HSE06": {"electrons": 0.03, "holes": 0.303}, "HSE06 with spin–orbit coupling": {"electrons": 0.03, "holes": 0.307}}, "alignment_as_calculated": "of type I, with both carriers in the first layer, though its smaller barrier is near enough to zero for the method's error to change the type", "fields_along_0001_in_the_superlattices_layers_MV_per_cm": [-0.5, 1.0], "first_layer": {"material": "GaN", "cell": "four atoms", "unstrained_a_by_Vegards_law_A": 3.182, "mean_strain_in_plane_percent": 0.0, "strain_along_growth_axis_percent": -0.0, "mean_tensile_stress_in_plane_GPa": 0.0, "mean_bond_lengths_A": {"Ga–N": 1.947}, "band_gap_eV": {"HSE06": 3.224, "HSE06 with spin–orbit coupling": 3.223}, "HSE06_valleys_above_conduction_edge_eV": {"Γ": [-0.0], "U": [2.18, 2.18, 2.18], "K": [3.11], "M": [3.15, 3.15, 3.15]}, "r2SCAN_splitting_of_top_two_valence_bands_eV": 0.004, "structure_before_relaxing": {"cell_A": [[3.182, 0.0, 0.0], [-1.591, 2.756, 0.0], [0.0, 0.0, 5.181]], "symbols": ["Ga", "N", "Ga", "N"], "positions_A": [[0.0, 1.837, 1.295], [0.0, 1.837, 3.238], [1.591, 0.919, 3.886], [1.591, 0.919, 0.648]]}, "structure_after_relaxing": {"cell_A": [[3.182, 0.0, 0.0], [-1.591, 2.756, 0.0], [0.0, 0.0, 5.181]], "symbols": ["Ga", "N", "Ga", "N"], "positions_A": [[0.0, 1.837, 1.291], [0.0, 1.837, 3.243], [1.591, 0.919, 3.881], [1.591, 0.919, 0.652]]}}, "second_layer": {"material": "In0.25Al0.75N", "cell": "one special quasirandom structure of 32 atoms, and 12 random cells of 256 for its edges", "unstrained_a_by_Vegards_law_A": 3.212, "mean_strain_in_plane_percent": -0.93, "strain_along_growth_axis_percent": 0.93, "mean_tensile_stress_in_plane_GPa": -3.3, "mean_bond_lengths_A": {"Al–N": 1.905, "In–N": 2.1}, "band_gap_eV": {"HSE06": 3.557, "HSE06 with spin–orbit coupling": 3.56}, "standard_errors_of_the_random_cells_mean_eV": {"valence_edge": 0.025, "conduction_edge": 0.009, "gap": 0.03}, "small_cells_HSE06_valleys_above_its_own_conduction_edge_eV": {"Γ": [0.0], "U": [1.8, 1.79, 1.79], "K": [2.21], "M": [2.65, 2.62, 2.6]}, "small_cells_r2SCAN_splitting_of_top_two_valence_bands_by_strain_and_its_low_symmetry_eV": 0.212, "small_cells_own_highest_level_above_the_valence_edge_eV": 0.071, "structure_before_relaxing": {"cell_A": [[6.364, 0.0, 0.0], [-3.182, 5.511, 0.0], [0.0, 0.0, 10.37]], "symbols": ["In", "N", "Al", "N", "Al", "N", "Al", "N", "Al", "N", "In", "N", "Al", "N", "Al", "N", "Al", "N", "Al", "N", "In", "N", "Al", "N", "Al", "N", "Al", "N", "In", "N", "Al", "N"], "positions_A": [[0.0, 1.837, 1.296], [0.0, 1.837, 3.241], [1.591, 0.919, 3.889], [1.591, 0.919, 0.648], [0.0, 1.837, 6.481], [0.0, 1.837, 8.426], [1.591, 0.919, 9.074], [1.591, 0.919, 5.833], [-1.591, 4.593, 1.296], [-1.591, 4.593, 3.241], [0.0, 3.674, 3.889], [0.0, 3.674, 0.648], [-1.591, 4.593, 6.481], [-1.591, 4.593, 8.426], [0.0, 3.674, 9.074], [0.0, 3.674, 5.833], [3.182, 1.837, 1.296], [3.182, 1.837, 3.241], [4.773, 0.919, 3.889], [4.773, 0.919, 0.648], [3.182, 1.837, 6.481], [3.182, 1.837, 8.426], [4.773, 0.919, 9.074], [4.773, 0.919, 5.833], [1.591, 4.593, 1.296], [1.591, 4.593, 3.241], [3.182, 3.674, 3.889], [3.182, 3.674, 0.648], [1.591, 4.593, 6.481], [1.591, 4.593, 8.426], [3.182, 3.674, 9.074], [3.182, 3.674, 5.833]]}, "structure_after_relaxing": {"cell_A": [[6.364, 0.0, 0.0], [-3.182, 5.511, 0.0], [0.0, 0.0, 10.408]], "symbols": ["In", "N", "Al", "N", "Al", "N", "Al", "N", "Al", "N", "In", "N", "Al", "N", "Al", "N", "Al", "N", "Al", "N", "In", "N", "Al", "N", "Al", "N", "Al", "N", "In", "N", "Al", "N"], "positions_A": [[0.014, 1.835, 1.274], [0.015, 1.711, 3.361], [1.579, 0.891, 3.894], [1.717, 0.845, 0.571], [-0.004, 1.798, 6.531], [-0.014, 1.81, 8.501], [1.592, 0.897, 9.108], [1.482, 0.834, 5.826], [-1.594, 4.614, 1.245], [-1.696, 4.683, 3.125], [-0.018, 3.708, 3.943], [-0.018, 3.819, 0.591], [-1.616, 4.593, 6.532], [-1.632, 4.587, 8.469], [-0.03, 3.68, 9.098], [-0.114, 3.601, 6.071], [3.171, 1.817, 1.283], [3.17, 1.826, 3.239], [4.784, 0.911, 3.844], [4.645, 0.863, 0.628], [3.193, 1.857, 6.5], [3.18, 1.849, 8.637], [4.755, 0.915, 9.172], [4.905, 0.982, 5.718], [1.582, 4.607, 1.238], [1.694, 4.664, 3.147], [3.198, 3.702, 3.767], [3.186, 3.665, 0.696], [1.656, 4.598, 6.568], [1.603, 4.586, 8.69], [3.189, 3.671, 9.203], [3.339, 3.761, 5.649]]}}, "superlattice_before_relaxing": {"cell_A": [[6.364, 0.0, 0.0], [-3.182, 5.511, 0.0], [0.0, 0.0, 31.155]], "symbols": ["Ga", "N", "Ga", "N", "Ga", "N", "Ga", "N", "Ga", "N", "Ga", "N", "Ga", "N", "Ga", "N", "Ga", "N", "Ga", "N", "Ga", "N", "Ga", "N", "Ga", "N", "Ga", "N", "Ga", "N", "Ga", "N", "Ga", "N", "Ga", "N", "Ga", "N", "Ga", "N", "Ga", "N", "Ga", "N", "Ga", "N", "Ga", "N", "In", "N", "Al", "N", "Al", "N", "Al", "N", "Al", "N", "In", "N", "Al", "N", "Al", "N", "Al", "N", "Al", "N", "In", "N", "Al", "N", "Al", "N", "Al", "N", "In", "N", "Al", "N", "In", "N", "Al", "N", "Al", "N", "In", "N", "Al", "N", "Al", "N", "Al", "N", "Al", "N"], "positions_A": [[0.0, 1.837, 1.291], [-0.0, 1.837, 3.243], [1.591, 0.919, 3.881], [1.591, 0.919, 0.652], [0.0, 1.837, 6.471], [-0.0, 1.837, 8.423], [1.591, 0.919, 9.062], [1.591, 0.919, 5.833], [0.0, 1.837, 11.652], [-0.0, 1.837, 13.604], [1.591, 0.919, 14.243], [1.591, 0.919, 11.014], [-1.591, 4.593, 1.291], [-1.591, 4.593, 3.243], [-0.0, 3.674, 3.881], [0.0, 3.674, 0.652], [-1.591, 4.593, 6.471], [-1.591, 4.593, 8.423], [-0.0, 3.674, 9.062], [0.0, 3.674, 5.833], [-1.591, 4.593, 11.652], [-1.591, 4.593, 13.604], [-0.0, 3.674, 14.243], [0.0, 3.674, 11.014], [3.182, 1.837, 1.291], [3.182, 1.837, 3.243], [4.773, 0.919, 3.881], [4.773, 0.919, 0.652], [3.182, 1.837, 6.471], [3.182, 1.837, 8.423], [4.773, 0.919, 9.062], [4.773, 0.919, 5.833], [3.182, 1.837, 11.652], [3.182, 1.837, 13.604], [4.773, 0.919, 14.243], [4.773, 0.919, 11.014], [1.591, 4.593, 1.291], [1.591, 4.593, 3.243], [3.182, 3.674, 3.881], [3.182, 3.674, 0.652], [1.591, 4.593, 6.471], [1.591, 4.593, 8.423], [3.182, 3.674, 9.062], [3.182, 3.674, 5.833], [1.591, 4.593, 11.652], [1.591, 4.593, 13.604], [3.182, 3.674, 14.243], [3.182, 3.674, 11.014], [0.014, 1.835, 16.816], [0.015, 1.711, 18.904], [1.579, 0.891, 19.437], [1.717, 0.845, 16.114], [-0.004, 1.798, 22.073], [-0.014, 1.81, 24.043], [1.592, 0.897, 24.651], [1.482, 0.834, 21.369], [-1.594, 4.614, 16.788], [-1.696, 4.683, 18.668], [-0.018, 3.708, 19.486], [-0.018, 3.819, 16.133], [-1.616, 4.593, 22.075], [-1.632, 4.587, 24.012], [-0.03, 3.68, 24.64], [-0.114, 3.601, 21.613], [3.171, 1.817, 16.825], [3.17, 1.826, 18.782], [4.784, 0.911, 19.386], [4.645, 0.863, 16.171], [3.193, 1.857, 22.043], [3.18, 1.849, 24.179], [4.755, 0.915, 24.715], [4.905, 0.982, 21.26], [1.582, 4.607, 16.78], [1.694, 4.664, 18.69], [3.198, 3.702, 19.309], [3.186, 3.665, 16.239], [1.656, 4.598, 22.11], [1.603, 4.586, 24.233], [3.189, 3.671, 24.746], [3.339, 3.761, 21.192], [0.014, 1.835, 27.224], [0.015, 1.711, 29.312], [1.579, 0.891, 29.845], [1.717, 0.845, 26.522], [-1.594, 4.614, 27.196], [-1.696, 4.683, 29.076], [-0.018, 3.708, 29.894], [-0.018, 3.819, 26.541], [3.171, 1.817, 27.234], [3.17, 1.826, 29.19], [4.784, 0.911, 29.794], [4.645, 0.863, 26.579], [1.582, 4.607, 27.189], [1.694, 4.664, 29.098], [3.198, 3.702, 29.717], [3.186, 3.665, 26.647]]}, "superlattice_after_relaxing": {"cell_A": [[6.364, 0.0, 0.0], [-3.182, 5.511, 0.0], [0.0, 0.0, 31.155]], "symbols": ["Ga", "N", "Ga", "N", "Ga", "N", "Ga", "N", "Ga", "N", "Ga", "N", "Ga", "N", "Ga", "N", "Ga", "N", "Ga", "N", "Ga", "N", "Ga", "N", "Ga", "N", "Ga", "N", "Ga", "N", "Ga", "N", "Ga", "N", "Ga", "N", "Ga", "N", "Ga", "N", "Ga", "N", "Ga", "N", "Ga", "N", "Ga", "N", "In", "N", "Al", "N", "Al", "N", "Al", "N", "Al", "N", "In", "N", "Al", "N", "Al", "N", "Al", "N", "Al", "N", "In", "N", "Al", "N", "Al", "N", "Al", "N", "In", "N", "Al", "N", "In", "N", "Al", "N", "Al", "N", "In", "N", "Al", "N", "Al", "N", "Al", "N", "Al", "N"], "positions_A": [[-0.01, 1.782, 1.265], [-0.006, 1.804, 3.224], [1.588, 0.906, 3.867], [1.596, 0.885, 0.582], [-0.003, 1.832, 6.452], [-0.0, 1.839, 8.407], [1.588, 0.92, 9.051], [1.59, 0.913, 5.82], [0.003, 1.849, 11.661], [0.006, 1.856, 13.634], [1.625, 0.927, 14.216], [1.59, 0.929, 11.008], [-1.628, 4.581, 1.295], [-1.613, 4.581, 3.242], [-0.005, 3.654, 3.838], [-0.009, 3.657, 0.812], [-1.59, 4.585, 6.453], [-1.588, 4.595, 8.409], [0.0, 3.674, 9.05], [-0.004, 3.665, 5.804], [-1.592, 4.599, 11.635], [-1.593, 4.601, 13.587], [0.009, 3.718, 14.237], [0.004, 3.681, 11.007], [3.173, 1.824, 1.236], [3.176, 1.826, 3.203], [4.765, 0.907, 3.868], [4.749, 0.885, 0.575], [3.178, 1.828, 6.467], [3.182, 1.835, 8.418], [4.777, 0.92, 9.049], [4.766, 0.913, 5.821], [3.187, 1.853, 11.626], [3.192, 1.865, 13.571], [4.755, 0.926, 14.227], [4.781, 0.929, 11.006], [1.609, 4.582, 1.294], [1.601, 4.582, 3.242], [3.176, 3.653, 3.883], [3.172, 3.661, 0.534], [1.583, 4.585, 6.453], [1.588, 4.595, 8.408], [3.182, 3.678, 9.039], [3.178, 3.663, 5.831], [1.599, 4.6, 11.635], [1.609, 4.604, 13.588], [3.19, 3.684, 14.259], [3.185, 3.686, 10.989], [0.02, 1.845, 16.811], [0.024, 1.723, 18.908], [1.587, 0.904, 19.445], [1.743, 0.869, 16.151], [0.002, 1.806, 22.087], [-0.015, 1.81, 24.058], [1.587, 0.895, 24.671], [1.485, 0.84, 21.379], [-1.581, 4.632, 16.796], [-1.69, 4.695, 18.679], [-0.009, 3.719, 19.491], [0.014, 3.847, 16.191], [-1.61, 4.599, 22.089], [-1.633, 4.587, 24.026], [-0.034, 3.678, 24.661], [-0.11, 3.607, 21.621], [3.189, 1.838, 16.843], [3.185, 1.842, 18.797], [4.798, 0.928, 19.407], [4.648, 0.869, 16.171], [3.196, 1.861, 22.058], [3.175, 1.846, 24.195], [4.752, 0.914, 24.725], [4.911, 0.991, 21.279], [1.606, 4.628, 16.816], [1.711, 4.682, 18.716], [3.211, 3.715, 19.333], [3.192, 3.682, 16.246], [1.657, 4.604, 22.123], [1.598, 4.584, 24.246], [3.187, 3.67, 24.756], [3.344, 3.766, 21.213], [-0.002, 1.822, 27.255], [-0.011, 1.69, 29.353], [1.589, 0.893, 29.833], [1.705, 0.838, 26.545], [-1.61, 4.604, 27.218], [-1.725, 4.667, 29.106], [-0.011, 3.712, 29.865], [-0.028, 3.809, 26.566], [3.167, 1.815, 27.236], [3.165, 1.824, 29.181], [4.75, 0.891, 29.821], [4.637, 0.858, 26.584], [1.58, 4.602, 27.192], [1.699, 4.662, 29.092], [3.168, 3.681, 29.757], [3.18, 3.66, 26.65]]}, "run_times": ["r²SCAN+rVV10 relaxation of the 32-atom cell in our DFT code (32 atoms): 13 s on 16 vCPUs (AMD EPYC).", "HSE06 levels of the 32-atom cell in our DFT code (32 atoms): 23 s on 16 vCPUs (AMD EPYC).", "r²SCAN+rVV10 relaxation of a random cell of 256 atoms in our DFT code, 12 runs (256 atoms): 140 to 280 s each on 32 vCPUs (AMD EPYC, Intel Xeon).", "HSE06 levels of a random cell of 256 atoms in our DFT code, 12 runs (256 atoms): 11 to 18 s each on one H200."]}